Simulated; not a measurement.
{"formula": "RhZnGa", "space_group": "Pmmm", "property": "plasma frequency and Fermi velocity", "method": {"name": "r²SCAN", "program": "The DFT code and BoltzTraP2 26.3.1", "known_error": "In our tests on 28 metals, its plasma frequencies missed the measured ones by 13% in the median and were mostly too high, most of all in the magnets Fe and FeSn, at 1.7 and 2.6 times the measured."}, "notes": ["BoltzTraP2 interpolated the bands from 648 irreducible k-points. The sums over the Fermi surface are at 300 K, without spin–orbit coupling. The plasma frequency is Drude's, unscreened. All electrons are taken to have one mean free path λ, which isn't calculated. Correlations that make electrons heavier are left out."], "structure": {"cell": {"a": 2.798, "b": 4.147, "c": 4.307}, "sites": [["Rh", "1a", 0, 0, 0], ["Zn", "1d", 0.5, 0, 0.5], ["Ga", "1f", 0.5, 0.5, 0]], "relaxed_in": "r²SCAN", "starting_structure": "a calculated one from the Alexandria database"}, "values": {"plasma_frequency_eV": 6.83, "rms_fermi_velocity_1e5_m_per_s": 10.4, "resistivity_times_mean_free_path_1e-16_ohm_m2": 11.2, "lowest_plasma_frequency_eV": 5.69, "highest_plasma_frequency_eV": 7.72, "resistivity_times_mean_free_path_along_best_axis_1e-16_ohm_m2": 9.61, "resistivity_times_mean_free_path_along_worst_axis_1e-16_ohm_m2": 15.1}, "ground_state": {"method": "r²SCAN", "program": "dft", "energy_above_hull_meV_per_atom": 28, "magnetic_order": "none"}, "notes_on_the_results": {"notes": ["The plasma frequency is 7.72 eV along b, 6.92 along c and 5.69 along a, with a root mean square of 6.83. On their own k-mesh, these sums have 0.27 states per eV and atom at the Fermi level.", "The resistivity times λ is 9.61 × 10⁻¹⁶ Ω m² along b, 10.3 along c and 15.1 along a, with a harmonic mean of 11.2."]}, "run_times": {"this_property": ["r²SCAN single point with band energies, 3 runs (3 atoms, 840 k-points): from 8 s (bands at 246 k-points) to 10 s (bands at 320 k-points) on 4 vCPUs (AMD EPYC), summing to 28 s.", "BoltzTraP2, band interpolation and Boltzmann transport, 2 runs (3 atoms, 3 bands): 9 s (648 irreducible k-points) and 11 s (246 irreducible k-points) on 4 vCPUs (AMD EPYC).", "Together these used 3.2 vCPU-minutes."]}}